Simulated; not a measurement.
{"step": "MoCl2* → MoCl* + Cl*", "covered_by": "N*, 8 in the cell, or 7.1 a nm²", "face": "Mo(110)", "about": "Part of a network of reactions for the thermal atomic layer deposition of Mo on itself. The slab was cut from the crystal at rev-vdW-DF2's lattice (a = 3.149 Å), and is 6.7 Å thick, with its lowest 50% of atoms held. In rev-vdW-DF2's tests of this slab with Cl, CO and an adatom, a finer k-mesh than the energies' moved an energy of adsorption by up to 0.03 eV (1.5%), a wider cell (where the site was the same) by 0.02 eV (0.8%), and more held layers by 0.02 eV (0.9%), where the percentages are of those energies' mean size. ", "method": "Plane-wave PAW DFT in our DFT code. rev-vdW-DF2 made the structures and vibrations, from starts that learned potentials proposed, and r²SCAN+rVV10, optB88-vdW and RPBE are single points on those structures. optB88-vdW is close kin to rev-vdW-DF2, so their agreement shows little. RPBE has no dispersion, so it binds large fragments too weakly, to the slab and to each other. A star marks what is adsorbed. Energies are electronic, with no zero-point energy unless they say so. PET-MAD ran with D3 dispersion. The slab is Mo64, with its lowest 32 atoms held, in a cell of 1.12 nm² by 25 Å, with a dipole correction. Its k-mesh is 2×2 shifted for structures and 3×3 for energies, which are extrapolated from a Gaussian smearing of 0.2 eV. Each energy had a search for lower electronic states. rev-vdW-DF2's also tested for a magnet, and the other methods have spin only where it found one. In a bond or a structure the slab's atoms are marked (s) and the layer's (l), and z is from the slab's highest atom under the layer alone. Atoms count as bonded within 1.22 times the sum of their covalent radii plus 0.1 Å, and hollows of different stacking aren't told apart. Wavenumbers are with the slab held still, so by the reduced mass the stretch of a bond to one of its atoms is too low, by up to about half where that atom is much the lighter. The layer is held still too, so the stretch of a heavy atom's bond to one of its light atoms can be several times too low. The layer's copies are spectators, and whatever the equation names is added to them. Every structure has that same count, which stay whole on the slab but are arranged anew, and its energy is taken against the layer alone, as its own search arranged it, which needn't be the lowest way. What is added can squeeze the spectators into the rest of a small cell, which can cost more than on a wide face at this coverage. Only a metal atom that is added, bare or in a complex, may bond to spectators, and not if one of its ligands is their like. Any other bond to one counts as another species, and so as another step. Whether such a layer would form, or last at a process's temperature, isn't tested here. Each reactant and product is at its lowest found, in a cell of its own with the whole layer.", "the_layer_alone_in_rev-vdW-DF2": {"copies_by_their_bonds": {"N to 3 Mo": 6, "N to 4 Mo": 2}}, "search": "The learned potential PET-MAD began 18 scans and 40 guesses with the bonds half made, tried tops in 80 further arrangements of the spectators, and refined the lowest. DFT tried 2 of its lowest paths, and a lower one may exist. Moves between sites, of the spectators too, are taken to be faster than the step.", "known_errors": ["Against 15 barriers of small molecules on Ru, Rh, Ir and NiAl, derived from measurements (three are those of functionals that match molecular beams, one of them RPBE), the mean absolute error was 0.41 eV (46% of the mean size) in rev-vdW-DF2, 0.50 (55%) in r²SCAN+rVV10, 0.35 (39%) in optB88-vdW and 0.16 (18%) in RPBE. On average rev-vdW-DF2 put the 7 from the gas 0.56 eV (77%) too low, the 5 splittings on the surface 0.29 eV (31%) too low and the 3 recombinations 0.28 eV (22%) too high. In rev-vdW-DF2, 29 differences between them of over 0.2 eV (0.87 on average) were 58% off, and 86% had the right sign. So rev-vdW-DF2 missed our pass mark (0.2 eV and 25%, with differences under 50% off and 85% right in sign). RPBE met it. Trends between faces are barely tested. No measured case had a halogen, a precursor or a large ligand, or was on Mo or a silicide.", "In all 26 whole reactions that were checked against tabulated enthalpies (of metal halides, carbonyls and RuO₄), all four methods put the way from the gaseous precursor to the film too far uphill, by a mean 1.6 to 1.9 eV a molecule (47% to 57% of the mean size). Their spread doesn't show this error, and how it's shared among the steps is unknown.", "That check is of clean faces. Among spectators only two values were checked, water's binding among O on Ru and CO's barrier to burning among O on Rh (with 0.44 of a layer, against the measured 0.5), and the mean absolute error was 0.18 eV (20% of the mean size) in rev-vdW-DF2, 0.33 (37%) in r²SCAN+rVV10, 0.18 (21%) in optB88-vdW and 0.27 (30%) in RPBE. These are too few for a pass.", "A lower arrangement may exist. A fragment that is no step's reactant has seldom had such a start.", "Of 161 random states and tops on covered faces, a search twice as long from another seed found one lower by over 0.1 eV for 29 (18%), by 1.12 eV at most, and only a higher one for 25. It found one for 1 of the 2 that had none.", "In 14 random cases with no spin in the narrower cells, VASP's r²SCAN+rVV10 gave the saddles' heights over their two ends within 0.008 eV of this program's on average (1.0% of their mean size), and 0.04 eV at worst."], "outcome": "The top is a saddle that was converged on DFT's forces, with a negative curvature along its mode. DFT relaxations from its two sides gave the structures before and after it. Those could stop at 0.05 eV/Å, so either may be a shelf and no true minimum.", "top_above_the_reactants_eV": {"covered": {"rev-vdW-DF2": 0.01, "r²SCAN+rVV10": 0.01, "optB88-vdW": 0.01, "RPBE": 0.01, "range": "0.00 eV, of values near zero (0.00 eV without RPBE)"}, "clean": {"rev-vdW-DF2": 0.38, "r²SCAN+rVV10": 0.35, "optB88-vdW": 0.4, "RPBE": 0.49}}, "top_above_the_products_eV": {"covered": {"rev-vdW-DF2": 0.25, "r²SCAN+rVV10": 0.24, "optB88-vdW": 0.25, "RPBE": 0.37, "range": "0.13 eV, 47% of their mean size (0.01 eV without RPBE)"}, "clean": {"rev-vdW-DF2": 0.34, "r²SCAN+rVV10": 0.36, "optB88-vdW": 0.33, "RPBE": 0.37}}, "reaction_energy_eV": {"covered": {"rev-vdW-DF2": -0.24, "r²SCAN+rVV10": -0.23, "optB88-vdW": -0.23, "RPBE": -0.36, "range": "0.13 eV, 49% of their mean size (0.01 eV without RPBE)", "signs": "agree"}, "clean": {"rev-vdW-DF2": 0.04, "r²SCAN+rVV10": -0.01, "optB88-vdW": 0.06, "RPBE": 0.11}}, "rise_of_the_top_from_the_clean_face_eV": {"rev-vdW-DF2": 0.28, "r²SCAN+rVV10": 0.44, "optB88-vdW": 0.32, "RPBE": 0.35, "range": "0.16 eV, 46% of their mean size (0.16 eV without RPBE)", "signs": "agree"}, "rates": {"about": "By transition-state theory, at kT/h over the highest in free energy of the top and the two sides, with no tunnelling, diffusion or count of equivalent paths. Where two fragments meet, a constant is per site, and is to be multiplied by both coverages. The adsorbate's atoms vibrate harmonically on a rigid slab, with imaginary modes and those under 50 cm⁻¹ raised to that, which understates the entropy of what is loosely bound. They leave out the layer's own vibrations and the entropy of its arrangements.", "°C": [200, 300, 400], "forward": {"rev-vdW-DF2_zero_point_change_to_the_top_eV": -0.01, "rev-vdW-DF2_prefactor_over_the_top_at_300_°C_per_s": "2.7e+12", "log10_rate_constant_per_s": {"rev-vdW-DF2": [12.4, 12.4, 12.4], "r²SCAN+rVV10": [12.4, 12.4, 12.4], "optB88-vdW": [12.3, 12.4, 12.4], "RPBE": [12.4, 12.4, 12.4], "range": [0.1, 0.0, 0.0], "range_without_RPBE": [0.1, 0.0, 0.0]}}, "backward": {"rev-vdW-DF2_zero_point_change_to_the_top_eV": -0.02, "rev-vdW-DF2_prefactor_over_the_top_at_300_°C_per_s": "3.6e+12", "log10_rate_constant_per_s": {"rev-vdW-DF2": [10.1, 10.5, 10.8], "r²SCAN+rVV10": [10.2, 10.6, 10.9], "optB88-vdW": [10.1, 10.5, 10.8], "RPBE": [8.7, 9.4, 9.9], "range": [1.5, 1.2, 1.0], "range_without_RPBE": [0.1, 0.1, 0.1]}}}, "in_rev-vdW-DF2": {"apart": {"MoCl2*": "Mo to 4 Mo; Cl to 2 Mo; Mo to a spectator's N (×2)", "MoCl*": "Mo to 3 Mo; Mo to a spectator's N (×2)", "Cl*": "Cl to 3 Mo"}, "along_the_path": {"before": {"eV_against_the_top_on_the_structures_mesh": -0.01, "parting_Mo1–Cl2_Å": 2.63, "bonded": "Mo to 4 Mo; Cl to 2 Mo; Mo to a spectator's N (×2)"}, "top": {"eV_against_the_top_on_the_structures_mesh": 0.0, "parting_Mo1–Cl2_Å": 2.78, "bonded": "Mo to 4 Mo; Cl to 2 Mo; Mo to a spectator's N (×2)"}, "after": {"eV_against_the_top_on_the_structures_mesh": -0.14, "parting_Mo1–Cl2_Å": 3.38, "bonded": "Mo to 4 Mo; Cl to 3 Mo; Mo to a spectator's N (×2)"}}, "at_the_top": {"bonds_to_the_slab_Å": {"Mo1–Mo(s)": [2.57, 2.6, 2.91, 2.95], "Cl2–Mo(s)": [2.55, 2.75]}, "own_bonds_Å": {"Mo1–Cl2": 2.78, "Mo1–Cl3": 2.29}, "bader_charge_e": 0.15, "bader_charges_e": {"Mo1": 1.22, "Cl2": -0.55, "Cl3": -0.51}, "work_function_eV": {"the_layer_alone": 5.34, "with_it": 5.58}, "wavenumbers_cm-1": "17 53 89 102 167 203 209 231 391", "to_the_nearest_spectators_Å": ["Mo1–N(l) 2.00", "Mo1–N(l) 2.05", "Cl2–N(l) 3.27"], "structure_Å": "Mo1 0.00 0.00 1.85; Cl2 1.02 -2.57 2.16; Cl3 -1.26 -0.21 3.75; Mo(s) -1.00 -1.26 -0.15; Mo(s) -1.96 1.33 0.09; Mo(s) 1.70 -1.44 -0.03; Mo(s) 0.81 1.21 -0.30; Mo(s) -0.19 -3.72 -0.03; N(l) 1.89 0.23 1.24; N(l) -0.41 1.92 1.26; N(l) 1.97 -5.48 1.03"}}, "doubts": ["Some of these results are doubtful; see the notes after them."], "notes_on_the_results": {"doubts": ["On a rigid slab the saddle has no imaginary mode, so its lowest one is left out of the rates."]}, "run_times": ["a search for a fragment's layers with the learned potential PET-MAD (86 atoms): 2,232 s on 16 vCPUs (AMD EPYC).", "anneals by molecular dynamics, and relaxations with a learned potential, and not DFT (72 atoms): 93 s on one shared H100.", "relaxations with a learned potential, and not DFT (72 atoms): 2 s on one shared H100.", "rev-vdW-DF2 relaxation of a slab in our DFT code, 5 runs (72 atoms): 46 to 138 s each on 16 vCPUs (AMD EPYC, Intel Xeon).", "rev-vdW-DF2 single point on a slab in our DFT code, with a search for lower electronic states, 4 runs (72 to 75 atoms): 85 to 1,652 s each on 16 vCPUs (AMD EPYC, Intel Xeon).", "a search for a fragment's poses with the learned potential PET-MAD (67 atoms): 93 s on 16 vCPUs (AMD EPYC).", "a search for a step's saddles with the learned potential PET-MAD, 2 runs (67 to 75 atoms): 401 to 988 s each on 16 vCPUs (AMD EPYC, Intel Xeon).", "a search for a fragment's poses among spectators with the learned potential PET-MAD (75 atoms): 298 s on 16 vCPUs (Intel Xeon).", "rev-vdW-DF2 search for a saddle and its ends in our DFT code, with the learned potential PET-MAD choosing the steps (75 atoms): 1,056 s on 16 vCPUs (Intel Xeon).", "r²SCAN+rVV10 single point on a slab in our DFT code, with a search for lower electronic states, 2 runs (72 to 75 atoms): 166 to 176 s each on 16 vCPUs (AMD EPYC).", "optB88-vdW single point on a slab in our DFT code, with a search for lower electronic states, 2 runs (72 to 75 atoms): 108 to 127 s each on 16 vCPUs (AMD EPYC, Intel Xeon).", "RPBE single point on a slab in our DFT code, with a search for lower electronic states, 2 runs (72 to 75 atoms): 41 s each on 16 vCPUs (AMD EPYC).", "rev-vdW-DF2 force constants of an adsorbate by finite differences in our DFT code (75 atoms): 328 s on 16 vCPUs (AMD EPYC)."]}